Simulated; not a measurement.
{"property": "core-level binding energies and their shifts (XPS)", "surface": "bare cubic TaN(100), distorted", "species": "H2O2 (hydrogen peroxide), after a reaction on the surface. It is split into 2 × OH (bonded to the surface's Ta). Within the adsorbate 1 O–O bond opened.", "structure_from": "r²SCAN+rVV10 in our DFT code relaxed it, after a search with a learned potential. That search was for the whole adsorbate and met this product on the way, so other products may lie lower, and the barrier to it wasn't calculated. In that functional it lies at -7.20 eV from the clean slab and the free adsorbate.", "series": ["Core levels of the products of the adsorption of oxidants on bare cubic TaN(100), distorted, changing the oxidant"], "slab": "The slab was cut from the bulk crystal, with 3 atomic layers. The lowest is held at the bulk's places. The best arrangements from annealing with the learned potential PET-MAD-S were at most 0.01 eV lower in DFT. Here its cell has 48 Ta, 48 N, 2 O and 2 H in all, on 1.54 nm², which makes 0.65 of the added species per nm². Real cubic TaN has vacancies. This perfect, thin slab distorts, which lifts one top N in four and lowers the energy by about 0.17 eV for each top Ta. That pattern is this cell's, not a measured one, and an adsorbate can change it. The clean face is metastable, as a rearranged form of a slab of 64 atoms lies about 0.9 eV lower in r²SCAN+rVV10.", "definition": "A binding energy is the energy that takes one electron out of that atom's core shell, with the other electrons relaxed and the nuclei held, as in the main line of an X-ray photoelectron spectrum (XPS). It counts from the Fermi level. For a shift from a gas, the clean face's work function is added. A shift is this line less the other, so that a positive one is a higher binding energy. Its initial-state part is the change in the depth of the shell's Kohn–Sham level without a hole, and its final-state part is the rest, which is negative where the hole is better screened. Satellites, multiplets and vibrations are left out.", "method": "Plane-wave PAW DFT in VASP 6.6.1, in r²SCAN, RPBE and PBEsol, all on that one structure, with a cutoff of 450 eV, real-space projectors, Gaussian smearing of 0.15 eV, a Γ-centred 3×3 mesh, and the Coulomb kernel cut off across the vacuum. The PAW files are Ta_pv, N_GW, O and H. Each energy is the difference of two self-consistent total energies, with and without the hole (ΔSCF). The hole is spherical and has no spin, and the rest of the core is frozen. The runs have no spin. The electron goes to the Fermi level. Our own classical correction, for a charge and its mirror image with the calculated dipole, takes out the repulsion of the hole's periodic images. Charges are Bader's, from critic2, and count the hole's own. They're only a rough guide to a shift, since a hole makes its atom's basin swell, and the border between two atoms of one element moves easily. So a species' gain of Bader electrons overstates what the hole draws from the slab, most of all where its atom is bonded to the surface. A bond here is a distance within about 0.4 Å of the sum of two covalent radii.", "scale": "The calculation gives only differences, so each functional is made to match one measured line of each element, which no shift depends on: O 1s at 539.9 eV in H2O gas (as given by Ozaki et al., 2016); Ta 4f7/2 at 21.6 eV from the Fermi level in tantalum (as given by the X-Ray Data Booklet); N 1s at 405.52 eV in NH3 gas (as given by Jana and Herbert, 2023).", "known_errors": "Our lab check was on faces of metals, clean and with atoms or small molecules. r²SCAN missed 19 measured shifts of the substrate's own top atoms by 0.07 eV on average, or 20% of their mean size (RPBE by 0.06 eV and PBEsol by 0.06 eV), and by 0.1 at most, and had the right sign in 15 of the 15 of 0.2 eV or more. It missed 34 binding energies by 0.20 eV on average, or 0.05% (RPBE by 0.26 eV and PBEsol by 0.27 eV), and by 0.7 at most. In a change of those from one species or surface to another it missed by 0.29 eV, or 23% of the changes' mean size. That met our own marks. It had no case like this one, with such a species on this sort of substrate, so these values' errors may be larger. The scale of Ta is set in a metallic crystal, and carries over to other materials less well. On such scales r²SCAN's binding energies of gases were off from measurements by -0.1 to +0.1 eV for Sn, -1.2 to -0.3 eV for Ti, -1.1 to -0.3 eV for Cr, +0.3 to +0.4 eV for Fe and +0.2 to +0.9 eV for Co (at most 0.3%), and no other element was tested. A distance between such a line and another element's has that error too, and shifts between like compounds should be surer. On the molecules by which we chose the PAW files, r²SCAN's shifts differed on average from those of all-electron PySCF, whose whole core relaxes, by 0.03 eV for O (2%; 8 molecules; 0.05 eV in the final-state part alone), 0.19 eV for Ta (6%; 3 molecules; 0.07 eV in the final-state part alone) and 0.04 eV for N (1%; 8 molecules; 0.02 eV in the final-state part alone). In tests on Al, Cu or Ru, a line moved by 0.02 eV on average and 0.07 at most with the holes twice as far apart, at the same coverage (6 holes, in PBEsol); by 0.01 eV on average and 0.02 at most with a finer k-mesh (6 holes, in PBEsol); by 0.04 eV on average and 0.14 at most with a cutoff of 600 eV and exact projectors (6 holes, in r²SCAN). At the top of a tall species the holes' distance moved one by 0.11 eV. No thicker slab of a metal was tested. No shift of a surface species from a free molecule was checked against measurements, and such a one also has the error of the face's vacuum level. The lines are for this coverage, and include the field of the species in the other cells. In three PBEsol tests outside metals, a quarter of the coverage moved a line by 0.14 to 0.37 eV, or 14 to 27% of the species' change to the vacuum level. A line also depends on its structure: bonds 0.02 Å shorter moved one molecule's Hf 4f by 0.22 eV.", "substrate": {"about": "Its own lines are of a hole in a supercell of 128 atoms of the bulk crystal, at the slab's calculated lattice. The scales' crystals have lattices of their own, so even a pure metal's line can differ a little from the one that sets its scale.", "doubt": "Ta's levels in the clean slab's middle lie 0.8 eV higher than the bulk's, from the Fermi level in r²SCAN. So the slab is probably too thin, or too distorted, and its lines and shifts may be off by as much.", "binding_energy_eV": {"Ta 4f7/2": {"r²SCAN": 24.02, "RPBE": 23.92, "PBEsol": 23.89}, "N 1s": {"r²SCAN": 398.42, "RPBE": 398.45, "PBEsol": 398.64}}, "clean_face's_work_function_eV": {"r²SCAN": 3.28, "RPBE": 3.18, "PBEsol": 3.49}, "work_function_with_the_species_in_r²SCAN_eV": 3.52}, "lines": [{"line": "O 1s", "atom": "O1", "which_is": "O in OH, bonded to H, and to Ta of the surface", "atoms_like_it_with_itself": 2, "bond_lengths_ang": {"H": [0.97], "surface Ta": [1.91]}, "hydrogen_bonds": ["donated to O, 1.97 Å from the H"], "height_over_the_clean_face's_outermost_heavy_atom_ang": 1.5, "binding_energy_eV": {"r²SCAN": 530.99, "RPBE": 530.96, "PBEsol": 530.98}, "shifts": [{"from": "free H2O2's O bonded to H and O", "eV": {"r²SCAN": -6.61, "RPBE": -6.71, "PBEsol": -6.5}, "initial-state_part_in_r²SCAN_eV": -2.66, "final-state_part_in_r²SCAN_eV": -3.95}], "in_r²SCAN": {"bader_charge_without_and_with_the_hole_e": [-1.25, -0.8], "species'_gain_of_bader_electrons_with_the_hole": 0.46, "range_of_the_like_atoms'_initial-state_shifts_from_this_one_eV": [0.0, 0.29], "correction_for_the_hole's_images_already_included_eV": -0.01}}, {"line": "Ta 4f7/2", "atom": "Ta2", "which_is": "surface Ta bonded to 5 N, and to O of the species", "atoms_like_it_with_itself": 2, "bond_lengths_ang": {"N": [2.2, 2.22, 2.24, 2.32, 2.32], "species O": [1.97]}, "height_over_the_clean_face's_outermost_heavy_atom_ang": -0.5, "binding_energy_eV": {"r²SCAN": 24.2, "RPBE": 24.0, "PBEsol": 23.96}, "shifts": [{"from": "the substrate's own line", "eV": {"r²SCAN": 0.17, "RPBE": 0.09, "PBEsol": 0.07}, "initial-state_part_in_r²SCAN_eV": -0.06, "final-state_part_in_r²SCAN_eV": 0.23}], "in_r²SCAN": {"bader_charge_without_and_with_the_hole_e": [2.1, 1.62], "correction_for_the_hole's_images_already_included_eV": 0.0}}], "agreement_of_the_functionals": {"shifts_whose_sign_they_agree_on": 1, "shifts_whose_sign_they_disagree_on": 0, "other_shifts_within_0.1_eV_of_zero_in_one_or_more": 1, "their_mean_span": "0.16 eV, or 5% of the shifts' mean size"}, "clean_face's_top_atoms'_binding_energies_in_r²SCAN_eV": ["Ta bonded to 5 N, 0.7 Å deep: 23.85"], "structure": {"about": "In Å, with z along the outward normal. The atoms with lines are numbered, and the rest of the species and the slab's nearest atoms follow.", "cell_ang": [[12.409, 0.0, 0.0], [0.0, 12.409, 0.0], [0.0, 0.0, 17.0]], "atoms": ["O1 0.00 0.00 0.00", "Ta2 0.21 -2.85 -1.96", "O 0.10 -2.81 0.01", "H 0.08 -0.88 0.41", "H -0.47 -3.46 0.42", "Ta 0.20 0.04 -1.90", "N 1.84 -1.41 -1.71", "N -1.48 -1.41 -2.12", "N 1.69 -4.53 -1.91", "N 0.17 -3.10 -4.27", "N -1.41 -4.51 -2.04", "Ta 1.55 -1.40 -4.05", "Ta 3.17 -2.97 -2.19", "N -1.41 1.70 -2.06", "N 1.68 1.71 -1.90", "Ta -1.25 -1.40 -4.29", "Ta 1.86 -4.50 -4.20", "Ta -1.52 -4.48 -4.27", "Ta -3.09 -3.07 -2.17", "Ta 0.29 -6.19 -2.16"]}, "run_times": ["the ground state of a slab in VASP, in PBEsol and then RPBE and then r²SCAN (100 atoms): 1,574 s on 16 vCPUs (Intel Xeon).", "a core hole of a slab in VASP, in PBEsol and then RPBE and then r²SCAN, 2 runs (100 atoms): 2,052 to 2,676 s each on 16 vCPUs (AMD EPYC)."]}